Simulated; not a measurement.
{"formula": "ZrNbMn", "space_group": "I4mm", "property": "relaxed structure and formation energy", "method": {"name": "r²SCAN", "program": "dft", "known_error": "On magnetic metals in our tests, it missed measured formation enthalpies by 0.08 eV per atom and volumes by 2% on average. Its competing phases and elements may have used any of our builds. Put on one zero, their energies agreed within 0.13 meV per atom in nine of ten, but about one magnetic run in fifty ended in another state."}, "notes": ["A learned potential took the relaxation's first steps, and DFT finished it. No distortion of lower symmetry was looked for, except any that an order of spins or orbitals brings, so the crystal may be unstable against one.", "The hull is built from a list of measured and predicted phases of these elements, in the same method. Most of those were relaxed by a learned potential and then loosely by DFT, which in a few left the potential's cell as it was.", "In our tests the cohesive energies of 22 transition metals missed by 0.4 eV per atom on average, and a compound carries its elements' errors in proportion.", "The states at the Fermi level are averaged over about 0.1 eV.", "The formation energy is relative to ω-Zr (lower in r²SCAN than its usual form), bcc Nb and antiferromagnetic δ-Mn (lower in r²SCAN than its usual form).", "Our list of phases has no other structure of this formula, so none was compared.", "r²SCAN can give a metal moments that are too large, or that the real one lacks, and can choose the wrong order.", "r²SCAN's large moments on Mn made several metals' volumes over 5% too large in our tests."], "caution": "Some of these results are doubtful; see the notes after them.", "structure": {"cell": {"a": 3.3, "c": 10.238}, "sites": [["Zr", "2a", 0, 0, 0], ["Nb", "2a", 0, 0, 0.3154], ["Mn", "2a", 0, 0, 0.6906]], "relaxed_in": "r²SCAN", "before_relaxation": {"source": "a calculated one from the Alexandria database", "space_group": "I4mm", "cell": {"a": 3.165, "c": 10.215}, "sites": [["Zr", "2a", 0, 0, 0], ["Nb", "2a", 0, 0, 0.3034], ["Mn", "2a", 0, 0, 0.6671]]}}, "values": {"formation_energy_eV_per_atom": 0.076, "energy_above_hull_meV_per_atom": 162, "cohesive_energy_eV_per_atom": 5.04, "band_gap_eV": 0.0, "states_at_fermi_level_per_eV_per_atom": 0.6, "unenhanced_sommerfeld_coefficient_mJ_per_K2_per_mol_of_atoms": 1.42, "density_g_per_cm3": 7.12, "volume_Å3_per_atom": 18.58, "magnetic_order": "ferrimagnetic", "kind_of_order_is_decided_in_this_method": false, "net_moment_μB_per_formula_unit": 2.44, "dimensions_of_bonding": 3, "is_polar": true, "nearest_neighbours_Å": {"Nb–Mn": 2.66, "Zr–Nb": 3.0}, "neighbours": {"Zr": "5 Nb (4 at 3.00 and 1 at 3.23 Å), 5 Mn (4 at 3.04 and 1 at 3.17 Å) and 4 Zr at 3.30 Å", "Nb": "4 Mn at 2.66 Å, 5 Zr (4 at 3.00 and 1 at 3.23 Å) and 4 Nb at 3.30 Å", "Mn": "4 Nb at 2.66 Å and 5 Zr (4 at 3.04 and 1 at 3.17 Å)"}, "shortest_distances_of_other_pairs_Å": {"Mn–Mn": 3.3}, "lowest_mixture_of_other_formulas": [{"formula": "ZrMn2", "space_group": "P6_3/mmc", "share_of_atoms": 0.5, "formation_energy_eV_per_atom": -0.171, "structure_is_from": "the Materials Project"}, {"formula": "Nb", "share_of_atoms": 0.333}, {"formula": "Zr", "share_of_atoms": 0.167}], "energy_above_that_mixture_meV_per_atom": 162}, "notes_on_the_results": {"notes": ["The magnetic order is undecided, since the lowest states are too close to rank with confidence."]}, "run_times": {"relaxation_and_ground_state": ["The learned potential PET-OMat, first guess at the structure, which DFT may not use (3 atoms): 8 s on 4 vCPUs (Intel Xeon).", "r²SCAN single point, 2 runs (3 atoms, spin-polarised): 15 s (200 k-points) and 22 s (576 k-points, light settings) on 4 vCPUs (Intel Xeon).", "r²SCAN relaxation, 2 runs (3 atoms, 800 k-points, spin-polarised): 32 s (6 steps) and 41 s (9 steps) on 4 vCPUs (Intel Xeon).", "r²SCAN relaxation, 6 runs (spin-polarised): from 20 s (12 atoms, 162 k-points, 9 steps) to 41 s (3 atoms, 4,000 k-points, 5 steps) on 16 vCPUs, summing to 3.0 min.", "r²SCAN single point, 8 runs (spin-polarised): from 13 s (3 atoms, 576 k-points, light settings) to 57 s (12 atoms, 144 k-points, light settings) on 4 vCPUs (Intel Xeon), summing to 4.4 min.", "r²SCAN single point, 2 runs (spin-polarised): 33 s (6 atoms, 2,048 k-points) and 66 s (12 atoms, 1,024 k-points) on 16 vCPUs (Intel Xeon).", "r²SCAN single point with band energies (3 atoms, 4,096 k-points, bands at 348 k-points, spin-polarised): 31 s on 16 vCPUs (Intel Xeon).", "Together these used 1.8 vCPU-hours."]}}